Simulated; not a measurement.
{"formula": "Rb3CeSc3Se8", "space_group": "R-3m", "property": "refractive index and optical absorption", "method": {"name": "r²SCAN+rVV10 by independent particles, moved to HSE06's gap, without excitons, local fields, phonons or spin–orbit coupling", "program": "dft", "known_error": "In our tests on 54 crystals with direct gaps over 1.2 eV, it missed the refractive index measured below the gap by 3% on average, while Abbe numbers were about a quarter too high, and absorption near the edge was often only half the measured."}, "notes": ["r²SCAN+rVV10 misplaces the f levels of Ce, so the transitions from or to them are unreliable.", "The onsets share the error of HSE06's gap. In our three tests on gaps that end in an empty f level, HSE06 without spin–orbit coupling lay 0 to 1.1 eV above the measured optical gap.", "The remaining notes are on the crystal's structure and ground state.", "r²SCAN leaves the 4f electron of trivalent Ce at the Fermi level, which can make an insulator a metal. A partly filled 4f shell has several states in r²SCAN, and a calculation can end in one that is up to 0.1 eV per atom above the lowest."], "caution": "Some of these results are doubtful; see the notes after them.", "structure": {"cell": {"a": 7.999, "c": 23.849}, "sites": [["Rb", "9d", 0.5, 0, 0.5], ["Ce", "3a", 0, 0, 0], ["Sc", "9e", 0.5, 0, 0], ["Se", "6c", 0, 0, 0.2713], ["Se", "18h", 0.1598, 0.8402, 0.6029]], "relaxed_in": "r²SCAN+rVV10", "starting_structure": "a calculated one from the Alexandria database"}, "values": {"refractive_index_at_long_wavelengths": 2.4, "electronic_permittivity": 5.74, "refractive_index_at_589_nm": 2.69, "refractive_index_at_589_nm_by_polarisation": {"across c": 2.84, "along c": 2.36}, "birefringence_at_long_wavelengths": 0.256, "birefringence_at_589_nm": 0.48, "abbe_number": null, "onset_of_direct_absorption_at_1_per_μm_eV": 2.34, "onset_above_band_gap_eV": 0.46, "onset_of_direct_absorption_at_10_per_μm_eV": 2.51, "direct_absorption_at_589_nm_per_μm": 0.22, "efficiency_of_an_ideal_solar_cell_0.5_μm_thick_by_direct_absorption_percent": 14.2}, "ground_state": {"method": "r²SCAN+rVV10", "program": "dft", "energy_above_hull_meV_per_atom": 16, "magnetic_order": "none"}, "notes_on_the_results": {"notes": ["Every transition is moved up by 0.92 eV, which makes the least direct gap 1.93 eV, as in HSE06. The band gap in HSE06 is 1.88 eV, and without phonons nothing is absorbed between the two.", "The transition across r²SCAN+rVV10's least direct gap, at Γ, is forbidden or nearly so: its Kane energy 2|p|²/m is under 0.01 eV. The first transition at that point whose mean Kane energy is 1 eV or more lies 1.61 eV higher.", "Direct absorption that is under 1 per μm, but can still matter in a thick piece, begins at the least direct gap of 1.93 eV.", "Some polarisation reaches 1 per μm at 2.31 eV, and at 2.49 eV all of them do, a spread of 0.18 eV. By axis, it is first reached at 2.31 eV across c and 2.49 eV along c.", "Up to 9 eV, the mean ε₂, smoothed by 0.1 eV, has 5 peaks, of which the lowest in energy and the most prominent are 2.9 at 2.9 eV, 9.1 at 3.9 eV, 6.6 at 5.7 eV and 6.2 at 6.7 eV.", "Light of 589 nm lies above the direct gap, so the index there is the real part of a complex one, which we haven't tested and which can change fast with the wavelength. The mean index rises by 0.4026 from 656 to 486 nm, for an Abbe number of 4.2, which doesn't count, since the crystal absorbs at or near those wavelengths.", "Sunlight (AM1.5G) offers 17.4 mA/cm² above the band gap of 1.88 eV, of which a film 500 nm thick on a mirror, with no reflection at its front, absorbs 9.8. With only the radiative loss of a perfect absorber with that gap, a film's efficiency would be 14.2%.", "Spin–orbit coupling, which is left out, narrows the least direct gap by 0.17 eV, and may move the onsets by as much. The absorption at 589 nm could then be much stronger.", "The remaining notes are on the crystal's structure and ground state.", "At its size, the gap in r²SCAN+rVV10 is typically 20 to 40% too narrow, by our tests, and can be under half the real one.", "Its Ce comes out tetravalent, with no moment, which is doubtful in a compound without N, O, F or Cl: in our tests Ce was trivalent in all 30 such compounds that had a gap and a measured structure, though most of their formulas ask for that. So the real crystal, if it exists, may have moments on Ce, and then a narrower gap or none, whatever the method's usual error."]}, "run_times": {"this_property": ["HSE06 single point with band energies (15 atoms, 50 k-points, bands at 2 k-points): 5.0 min on 16 vCPUs (Intel Xeon).", "r²SCAN+rVV10 single point with independent-particle optics (15 atoms, 50 k-points, 205 bands, k·p interpolation between the k-points): 2.7 min on 4 vCPUs (Intel Xeon).", "r²SCAN+rVV10 single point with independent-particle optics (15 atoms, 50 k-points, 1 k-point for the optics, 51 empty bands): 1.9 min on 4 vCPUs (Intel Xeon).", "Together these used 98 vCPU-minutes."]}}